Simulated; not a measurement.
{"formula": "PdInSb", "space_group": "F-43m", "property": "optical response and colour of a metal", "method": {"name": "r²SCAN", "program": "dft", "known_error": "In our tests on 21 metals, its reflectance near 633 nm missed the measured one by 4 percentage points in the median, but by 19 to 28 in copper, TiN and AuAl₂, and in an earlier test by 38 in VN."}, "notes": ["The spectrum is that of independent particles, without local fields or spin–orbit coupling. The free electrons' damping isn't calculated, but taken as 0.1 eV. The transitions between bands are smeared by 0.1 eV, and their lifetimes, which would smooth peaks and dips, are left out.", "A reflectance is a flat surface's at normal incidence, and the colour is that of its mirror reflection in daylight. They and ε are means over polarisations. The film is free-standing and has that mean ε, and the sunlight is AM1.5G. The sphere is far smaller than the wavelength, and a value for a range is a mean over photon energy.", "The lowest plasmon is taken as the first energy at which ε₁ rises through zero with an ε₂ under 2, or under 5 if that zero is sharp. The strongest peak of energy loss can lie far higher. Over 8 eV ε₁ often grazes zero, so the plasmon can be many eV wide, and another zero could have counted. Its energy hasn't been tested against measurement."], "values": {"unscreened_plasma_energy_of_free_electrons_eV": 5.6, "lowest_plasmon_eV": 13.2, "interband_onset_eV": null, "reflectance_percent": {"450 nm": 62, "550 nm": 59, "633 nm": 54, "650 nm": 52}, "permittivity_at_633_nm": {"ε1": 11, "ε2": 26}, "interband_ε2": {"0.5 eV": 15, "0.75 eV": 25, "1 eV": 18, "1.25 eV": 15, "1.5 eV": 14, "2 eV": 27, "3 eV": 13, "5 eV": 6.9}, "colour_CIELAB": {"L*": 81, "a*": -3, "b*": -3, "C*": 4}, "sunlight_absorbed_by_an_opaque_piece_percent": 41, "daylight_through_a_10_nm_film_percent": 15, "absorption_of_a_small_sphere_in_water_um2_per_um3": {"400 to 700 nm": 12, "700 to 1350 nm": 7.2}, "mean_interband_ε2_from_800_to_2500_nm": 18}, "structure": {"cell": {"a": 6.474}, "sites": [["Pd", "4a", 0, 0, 0], ["In", "4c", 0.25, 0.25, 0.25], ["Sb", "4d", 0.75, 0.75, 0.75]], "relaxed_in": "r²SCAN", "starting_structure": "a calculated one from the Open Quantum Materials Database"}, "ground_state": {"method": "r²SCAN", "program": "dft", "energy_above_hull_meV_per_atom": 34, "magnetic_order": "none"}, "notes_on_the_results": {"notes": ["The mean ε₁ first rises through zero at 1.41 eV, but with an ε₂ of 15 that is too damped to count as a plasmon. The lowest zero that is sharp, or has little loss, is the plasmon at 13.20 eV.", "Up to 8 eV, the mean ε₂ of the transitions between bands has local peaks of 24 at 0.8 eV, 29 at 2.2 eV and 9.3 at 5.6 eV. It is already over 1 at 0.3 eV, the lowest energy that is looked at, so no onset is given. A clear window, in which it stays under 1 just above the plasmon, is looked for only where the plasmon lies under 5 eV.", "Between 0.5 and 5 eV, a small sphere of it in water absorbs with its most prominent peak at 1.45 eV, where its cross-section for each volume is 9.3 μm² per μm³ and ε is 1.0 + 15i. By 5 eV that cross-section has risen further, to 71. The sphere's plasmon needs ε₁ near −3.5 and a small ε₂."]}, "run_times": {"this_property": ["r²SCAN single point with independent-particle optics (3 atoms, 1,024 k-points, 49 bands, k·p interpolation between the k-points): 26 s on 4 vCPUs (AMD EPYC)."]}}